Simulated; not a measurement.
{"material": "amorphous Ge₄₆In₁₆Se₃₈", "nominal_atomic_percent": {"Ge": 46.0, "In": 16.0, "Se": 38.0}, "how_its_cells_were_made": "A learned potential (a NEP) cooled 6 melts of about 100 atoms (starting temperature 1200 K) at 0.7 K/ps, under 0.3 GPa, and another, PET-MAD, annealed them. VASP, in r²SCAN+rVV10 without spin, then relaxed each glass's atoms and volume at 0 K. The melts were cooled under a load, which was chosen to bring six trial glasses near their measured densities. So fast a quench leaves more disorder than a real glass has, and the composition may really crystallise or unmix.", "cell": "Number 3 of 6. One cell's values scatter about the glass's.", "atoms_in_the_cell": {"Ge": 46, "In": 16, "Se": 38}, "structure": {"method": "A learned potential's quench, last relaxed in r²SCAN+rVV10 by our DFT code.", "cubic_cell_side_angstrom": 13.615, "positions_angstrom": {"Ge": [[1.87, 2.28, 5.46], [0.35, 6.25, 12.12], [3.21, 7.43, 3.47], [1.71, 11.38, 10.44], [0.49, 1.08, 3.85], [7.8, 0.11, 13.09], [6.47, 5.6, 4.09], [9.93, 5.36, 8.41], [0.84, 0.91, 13.35], [12.26, 10.34, 2.1], [6.63, 2.05, 12.16], [8.15, 3.87, 12.71], [3.88, 2.98, 4.22], [4.24, 5.16, 3.11], [7.25, 7.59, 7.36], [12.55, 9.53, 10.26], [13.3, 12.24, 7.54], [5.56, 2.51, 5.99], [9.48, 2.97, 1.02], [4.6, 2.48, 13.55], [2.85, 0.84, 7.25], [0.43, 10.32, 0.27], [3.49, 12.99, 11.21], [9.78, 5.15, 2.09], [5.63, 12.52, 10.12], [3.21, 3.34, 10.1], [12.13, 8.84, 5.73], [0.43, 8.72, 12.02], [4.12, 1.48, 2.21], [7.74, 6.41, 2.16], [2.27, 5.77, 0.04], [7.9, 0.32, 2.03], [4.59, 2.22, 8.33], [0.92, 3.8, 9.32], [2.91, 1.66, 11.95], [13.32, 9.74, 7.91], [1.11, 4.16, 6.89], [6.78, 5.77, 0.0], [6.32, 1.19, 9.8], [4.52, 4.91, 0.58], [9.63, 8.71, 7.92], [1.93, 0.34, 1.94], [7.58, 3.91, 5.62], [5.7, 13.58, 5.34], [6.55, 11.74, 12.28], [9.45, 12.26, 3.24]], "In": [[11.85, 1.61, 0.74], [7.27, 9.6, 0.04], [9.19, 12.45, 7.48], [5.42, 11.04, 7.99], [12.76, 12.81, 5.0], [3.12, 7.08, 9.24], [10.51, 1.97, 9.85], [10.94, 8.15, 3.18], [10.71, 11.33, 10.94], [10.14, 2.9, 5.13], [13.53, 5.41, 3.23], [10.01, 7.8, 12.6], [1.83, 7.26, 5.71], [12.53, 4.1, 12.97], [3.03, 10.28, 0.64], [4.61, 9.95, 4.01]], "Se": [[11.2, 3.34, 7.56], [1.29, 3.77, 1.0], [8.59, 10.55, 9.34], [7.4, 7.47, 12.03], [2.06, 9.15, 7.63], [2.4, 11.82, 2.85], [2.76, 9.14, 11.46], [10.53, 5.49, 4.33], [5.97, 7.58, 5.34], [11.56, 12.72, 1.98], [5.49, 8.52, 8.84], [10.04, 10.17, 5.85], [13.58, 10.32, 4.3], [7.38, 5.1, 7.81], [11.42, 13.06, 8.81], [0.11, 12.28, 12.34], [8.28, 1.33, 8.41], [10.12, 0.14, 5.18], [5.11, 8.94, 1.38], [1.16, 0.16, 8.74], [3.27, 5.33, 7.04], [5.61, 13.13, 2.89], [9.8, 4.37, 10.95], [13.12, 2.47, 10.73], [3.67, 12.43, 6.17], [11.15, 7.55, 10.33], [7.08, 11.64, 5.96], [7.5, 2.64, 2.51], [12.4, 2.67, 3.33], [4.37, 5.27, 10.8], [1.61, 7.57, 1.62], [8.34, 8.7, 2.47], [0.58, 6.16, 9.72], [11.38, 6.5, 0.85], [13.23, 5.95, 6.36], [9.97, 10.3, 13.32], [10.05, 0.21, 12.03], [4.46, 12.43, 13.4]]}}, "density": {"method": "The volume that VASP's r²SCAN+rVV10 gave after the learned potential's quench.", "known_error": "It was about 4% under the measured density in 32 chalcogenide glasses and films.", "g_per_cm3": 5.38}, "thermal_conductivity": {"method": "Calculated by the harmonic theory of Allen and Feldman, in r²SCAN+rVV10 without spin, by our plane-wave PAW DFT code. That relaxed the cell's atoms again at its volume, to 0.003 eV/Å, and found its force constants by perturbation theory, at 300 eV and Γ. They were interpolated to 4×4×4 wavevectors. The long-ranged forces of the Born charges are left out in this cell, where the filled and empty levels at that k-point, which may be a defect's, lie within 0.5 eV, and the levels there are smeared by 0.05 eV. A mode's diffusivity sums its couplings to the others by the heat flux, and we gave that sum's delta function a Gaussian's standard deviation of 0.43 meV, which is four spacings of the lower half of the modes. The modes have Bose–Einstein statistics, and the structure is frozen at every temperature. Anharmonicity, the long free paths of sound waves, any electrons' heat and a film's interfaces are left out.", "known_error": "It usually reads low, and it failed its check on changes. For about 35 chalcogenide glasses and films at room temperature, it gave a median of about 0.75 of the measured value, and 0.6 to 1.15 for eight in ten. Most bulk selenides read about 0.7, as did Ge₂Sb₂Te₅, the best-measured film, while one laboratory's films and two Te-rich glasses mostly read high. It followed the changes among bulk Ge–Ga–Se glasses, but among like tellurides it did worse than assuming none. Other temperatures are unchecked, and many such glasses soften or crystallise below 600 K.", "at_300_k_w_per_m_k": 0.245, "along_x_y_and_z_at_300_k_w_per_m_k": [0.231, 0.234, 0.27], "by_temperature_w_per_m_k": {"100 K": 0.212, "150 K": 0.231, "200 K": 0.239, "250 K": 0.243, "300 K": 0.245, "400 K": 0.247, "500 K": 0.248, "600 K": 0.249}}, "run_times": ["r²SCAN+rVV10 relaxation, perturbation theory and Allen–Feldman sums in our DFT code (100 atoms): 812 s on 16 vCPUs (AMD EPYC)."]}